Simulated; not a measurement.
{"series": "A film of wurtzite Al₀.₆₇Sc₀.₃₃N (0001), at the polar bulk's lattice, between Ti-ended TiN(111) electrodes", "what_changes": "the film's thickness", "about": "These values are gathered from the members' own records, and the series may have further members that aren't given here. A pair of members is compared in the methods that have both. The methods disagree on it if two put it in opposite orders, each by more than any stated margin, and it's otherwise too close to tell if one is within that margin. Signs are counted likewise. A percentage is null where the mean size is within the margin. Agreement between methods doesn't show that they're right.", "quantities": [{"quantity": "the electron barrier at the top electrode, with the polarisation pointing towards it, with HSE06's band edges, in eV", "methods_and_checks": ["Each is a shorted, periodic stack at 0 K, relaxed in r²SCAN+rVV10 in VASP from one domain, with interfaces that the learned potential PET-MAD proposed. The other methods are single points on that structure. The electrodes are strained onto the film, by amounts and in cells that can differ between members. An alloy is one ordered arrangement. A stack with an electrode of pure Fe, Co or Ni has collinear spin, and any other has no spin, even if it's magnetic. A barrier is the distance from the Fermi level to the film's band edge, extrapolated to its outermost cations along the straight line of the electrostatic potential at its middle's atoms, whose slope is the field. In a polar (001) fluorite that line is fitted with a tail from each face, which falls to 31% a plane, so its field is the one that the middle would have without the faces' distortions. The values with HSE06's edges are r²SCAN+rVV10's, moved by HSE06's shift of the edge in the film's bulk, so for one bulk their changes are r²SCAN+rVV10's own. These ideal interfaces miss our marks against measured ones, which are rough, oxidised and full of defects. Our 52 barriers with HSE06's edges are a mean of 0.6 eV (28%) off, counting three that we couldn't calculate as wholly wrong, and their changes between electrodes 0.47 eV (94%), with 71% of signs right. In GaN the Fermi level always came out too near the valence band, by up to 1.2 eV. In our own tests, HSE06 in the whole stack differed from its edges alone by a mean of 0.15 eV, and by up to 0.7 (25%). An electrode twice as thick moved two stacks' barriers by up to 0.07 eV (3%), and Quantum ESPRESSO matched VASP's PBEsol barriers to a mean of 0.01 eV (under 1%). Faces of nearly the same energy can have very different barriers, and the search can miss a lower one. Between HfO₂, Hf₀.₅Zr₀.₅O₂ and ZrO₂ on one electrode, beyond the usual shift between those films, 30% of the barriers differed by over 0.25 eV (14% of their mean), and the worst by 2.5 eV, which can reverse the change on switching. So such a difference may come from the face that was found, and not from the film or electrode."], "members": [{"member": "6 cation planes", "note": "It has doubts on a band edge that may pin a lower method and its thinness.", "HSE06's edges on r²SCAN+rVV10's line-up": 2.12}, {"member": "8 cation planes", "HSE06's edges on r²SCAN+rVV10's line-up": 2.12}, {"member": "10 cation planes", "HSE06's edges on r²SCAN+rVV10's line-up": 2.13}, {"member": "12 cation planes", "HSE06's edges on r²SCAN+rVV10's line-up": 2.09}, {"member": "16 cation planes", "HSE06's edges on r²SCAN+rVV10's line-up": 2.1}]}, {"quantity": "the electron barrier at the top electrode, with the polarisation pointing towards it, in eV", "methods_and_checks": ["Each is a shorted, periodic stack at 0 K, relaxed in r²SCAN+rVV10 in VASP from one domain, with interfaces that the learned potential PET-MAD proposed. The other methods are single points on that structure. The electrodes are strained onto the film, by amounts and in cells that can differ between members. An alloy is one ordered arrangement. A stack with an electrode of pure Fe, Co or Ni has collinear spin, and any other has no spin, even if it's magnetic. A barrier is the distance from the Fermi level to the film's band edge, extrapolated to its outermost cations along the straight line of the electrostatic potential at its middle's atoms, whose slope is the field. In a polar (001) fluorite that line is fitted with a tail from each face, which falls to 31% a plane, so its field is the one that the middle would have without the faces' distortions. These ideal interfaces miss our marks against measured ones, which are rough, oxidised and full of defects. Our 52 barriers with HSE06's edges are a mean of 0.6 eV (28%) off, counting three that we couldn't calculate as wholly wrong, and their changes between electrodes 0.47 eV (94%), with 71% of signs right. In GaN the Fermi level always came out too near the valence band, by up to 1.2 eV. In our own tests, HSE06 in the whole stack differed from its edges alone by a mean of 0.15 eV, and by up to 0.7 (25%). An electrode twice as thick moved two stacks' barriers by up to 0.07 eV (3%), and Quantum ESPRESSO matched VASP's PBEsol barriers to a mean of 0.01 eV (under 1%). Faces of nearly the same energy can have very different barriers, and the search can miss a lower one. Between HfO₂, Hf₀.₅Zr₀.₅O₂ and ZrO₂ on one electrode, beyond the usual shift between those films, 30% of the barriers differed by over 0.25 eV (14% of their mean), and the worst by 2.5 eV, which can reverse the change on switching. So such a difference may come from the face that was found, and not from the film or electrode."], "members": [{"member": "6 cation planes", "note": "It has doubts on a band edge that may pin a lower method and its thinness.", "r²SCAN+rVV10": 1.79, "PBEsol": 1.5, "LDA": 1.45, "RPBE": 1.62, "TASK": 2.13}, {"member": "8 cation planes", "r²SCAN+rVV10": 1.78, "PBEsol": 1.51, "LDA": 1.45, "RPBE": 1.62, "TASK": 2.12}, {"member": "10 cation planes", "r²SCAN+rVV10": 1.79, "PBEsol": 1.5, "LDA": 1.45, "RPBE": 1.62, "TASK": 2.13}, {"member": "12 cation planes", "r²SCAN+rVV10": 1.76, "PBEsol": 1.47, "LDA": 1.42, "RPBE": 1.59, "TASK": 2.1}, {"member": "16 cation planes", "r²SCAN+rVV10": 1.76, "PBEsol": 1.46, "LDA": 1.41, "RPBE": 1.58, "TASK": 2.1}], "agreement": {"margin": 0.05, "all methods": {"on_each_member's_sign": {"agree": 5, "disagree": 0}, "on_each_pair's_order": {"agree": 0, "disagree": 0, "too_close_to_tell": 10}}, "PBEsol against r²SCAN+rVV10": {"on_each_member's_sign": {"agree": 5, "disagree": 0}, "on_each_pair's_order": {"agree": 0, "disagree": 0, "too_close_to_tell": 10}, "mean_difference": -0.288, "mean_absolute_difference_as_percent_of_the_mean_size": 16.2, "mean_absolute_difference_in_changes_between_members_as_percent_of_their_mean_size": null}, "LDA against r²SCAN+rVV10": {"on_each_member's_sign": {"agree": 5, "disagree": 0}, "on_each_pair's_order": {"agree": 0, "disagree": 0, "too_close_to_tell": 10}, "mean_difference": -0.34, "mean_absolute_difference_as_percent_of_the_mean_size": 19.1, "mean_absolute_difference_in_changes_between_members_as_percent_of_their_mean_size": null}, "RPBE against r²SCAN+rVV10": {"on_each_member's_sign": {"agree": 5, "disagree": 0}, "on_each_pair's_order": {"agree": 0, "disagree": 0, "too_close_to_tell": 10}, "mean_difference": -0.17, "mean_absolute_difference_as_percent_of_the_mean_size": 9.6, "mean_absolute_difference_in_changes_between_members_as_percent_of_their_mean_size": null}, "TASK against r²SCAN+rVV10": {"on_each_member's_sign": {"agree": 5, "disagree": 0}, "on_each_pair's_order": {"agree": 0, "disagree": 0, "too_close_to_tell": 10}, "mean_difference": 0.34, "mean_absolute_difference_as_percent_of_the_mean_size": 19.1, "mean_absolute_difference_in_changes_between_members_as_percent_of_their_mean_size": null}}}, {"quantity": "the electron barrier at the top electrode, with the polarisation pointing away from it, with HSE06's band edges, in eV", "methods_and_checks": ["Each is a shorted, periodic stack at 0 K, relaxed in r²SCAN+rVV10 in VASP from one domain, with interfaces that the learned potential PET-MAD proposed. The other methods are single points on that structure. The electrodes are strained onto the film, by amounts and in cells that can differ between members. An alloy is one ordered arrangement. A stack with an electrode of pure Fe, Co or Ni has collinear spin, and any other has no spin, even if it's magnetic. A barrier is the distance from the Fermi level to the film's band edge, extrapolated to its outermost cations along the straight line of the electrostatic potential at its middle's atoms, whose slope is the field. In a polar (001) fluorite that line is fitted with a tail from each face, which falls to 31% a plane, so its field is the one that the middle would have without the faces' distortions. The values with HSE06's edges are r²SCAN+rVV10's, moved by HSE06's shift of the edge in the film's bulk, so for one bulk their changes are r²SCAN+rVV10's own. These ideal interfaces miss our marks against measured ones, which are rough, oxidised and full of defects. Our 52 barriers with HSE06's edges are a mean of 0.6 eV (28%) off, counting three that we couldn't calculate as wholly wrong, and their changes between electrodes 0.47 eV (94%), with 71% of signs right. In GaN the Fermi level always came out too near the valence band, by up to 1.2 eV. In our own tests, HSE06 in the whole stack differed from its edges alone by a mean of 0.15 eV, and by up to 0.7 (25%). An electrode twice as thick moved two stacks' barriers by up to 0.07 eV (3%), and Quantum ESPRESSO matched VASP's PBEsol barriers to a mean of 0.01 eV (under 1%). Faces of nearly the same energy can have very different barriers, and the search can miss a lower one. Between HfO₂, Hf₀.₅Zr₀.₅O₂ and ZrO₂ on one electrode, beyond the usual shift between those films, 30% of the barriers differed by over 0.25 eV (14% of their mean), and the worst by 2.5 eV, which can reverse the change on switching. So such a difference may come from the face that was found, and not from the film or electrode."], "members": [{"member": "6 cation planes", "note": "It has doubts on a band edge that may pin a lower method and its thinness.", "HSE06's edges on r²SCAN+rVV10's line-up": 0.74}, {"member": "8 cation planes", "HSE06's edges on r²SCAN+rVV10's line-up": 1.08}, {"member": "10 cation planes", "HSE06's edges on r²SCAN+rVV10's line-up": 1.04}, {"member": "12 cation planes", "HSE06's edges on r²SCAN+rVV10's line-up": 1.02}, {"member": "16 cation planes", "HSE06's edges on r²SCAN+rVV10's line-up": 0.98}]}, {"quantity": "the electron barrier at the top electrode, with the polarisation pointing away from it, in eV", "methods_and_checks": ["Each is a shorted, periodic stack at 0 K, relaxed in r²SCAN+rVV10 in VASP from one domain, with interfaces that the learned potential PET-MAD proposed. The other methods are single points on that structure. The electrodes are strained onto the film, by amounts and in cells that can differ between members. An alloy is one ordered arrangement. A stack with an electrode of pure Fe, Co or Ni has collinear spin, and any other has no spin, even if it's magnetic. A barrier is the distance from the Fermi level to the film's band edge, extrapolated to its outermost cations along the straight line of the electrostatic potential at its middle's atoms, whose slope is the field. In a polar (001) fluorite that line is fitted with a tail from each face, which falls to 31% a plane, so its field is the one that the middle would have without the faces' distortions. These ideal interfaces miss our marks against measured ones, which are rough, oxidised and full of defects. Our 52 barriers with HSE06's edges are a mean of 0.6 eV (28%) off, counting three that we couldn't calculate as wholly wrong, and their changes between electrodes 0.47 eV (94%), with 71% of signs right. In GaN the Fermi level always came out too near the valence band, by up to 1.2 eV. In our own tests, HSE06 in the whole stack differed from its edges alone by a mean of 0.15 eV, and by up to 0.7 (25%). An electrode twice as thick moved two stacks' barriers by up to 0.07 eV (3%), and Quantum ESPRESSO matched VASP's PBEsol barriers to a mean of 0.01 eV (under 1%). Faces of nearly the same energy can have very different barriers, and the search can miss a lower one. Between HfO₂, Hf₀.₅Zr₀.₅O₂ and ZrO₂ on one electrode, beyond the usual shift between those films, 30% of the barriers differed by over 0.25 eV (14% of their mean), and the worst by 2.5 eV, which can reverse the change on switching. So such a difference may come from the face that was found, and not from the film or electrode."], "members": [{"member": "6 cation planes", "note": "It has doubts on a band edge that may pin a lower method and its thinness.", "r²SCAN+rVV10": 0.4, "PBEsol": 0.23, "LDA": 0.21, "RPBE": 0.31, "TASK": 0.65}, {"member": "8 cation planes", "r²SCAN+rVV10": 0.74, "PBEsol": 0.56, "LDA": 0.54, "RPBE": 0.64, "TASK": 0.99}, {"member": "10 cation planes", "r²SCAN+rVV10": 0.7, "PBEsol": 0.53, "LDA": 0.5, "RPBE": 0.61, "TASK": 0.95}, {"member": "12 cation planes", "r²SCAN+rVV10": 0.68, "PBEsol": 0.52, "LDA": 0.49, "RPBE": 0.6, "TASK": 0.93}, {"member": "16 cation planes", "r²SCAN+rVV10": 0.64, "PBEsol": 0.48, "LDA": 0.46, "RPBE": 0.56, "TASK": 0.88}], "agreement": {"margin": 0.05, "all methods": {"on_each_member's_sign": {"agree": 5, "disagree": 0}, "on_each_pair's_order": {"agree": 5, "disagree": 0, "too_close_to_tell": 5}}, "PBEsol against r²SCAN+rVV10": {"on_each_member's_sign": {"agree": 5, "disagree": 0}, "on_each_pair's_order": {"agree": 5, "disagree": 0, "too_close_to_tell": 5}, "mean_difference": -0.168, "mean_absolute_difference_as_percent_of_the_mean_size": 26.6, "mean_absolute_difference_in_changes_between_members_as_percent_of_their_mean_size": 6.8}, "LDA against r²SCAN+rVV10": {"on_each_member's_sign": {"agree": 5, "disagree": 0}, "on_each_pair's_order": {"agree": 5, "disagree": 0, "too_close_to_tell": 5}, "mean_difference": -0.192, "mean_absolute_difference_as_percent_of_the_mean_size": 30.4, "mean_absolute_difference_in_changes_between_members_as_percent_of_their_mean_size": 6.8}, "RPBE against r²SCAN+rVV10": {"on_each_member's_sign": {"agree": 5, "disagree": 0}, "on_each_pair's_order": {"agree": 5, "disagree": 0, "too_close_to_tell": 5}, "mean_difference": -0.088, "mean_absolute_difference_as_percent_of_the_mean_size": 13.9, "mean_absolute_difference_in_changes_between_members_as_percent_of_their_mean_size": 6.8}, "TASK against r²SCAN+rVV10": {"on_each_member's_sign": {"agree": 5, "disagree": 0}, "on_each_pair's_order": {"agree": 7, "disagree": 0, "too_close_to_tell": 3}, "mean_difference": 0.248, "mean_absolute_difference_as_percent_of_the_mean_size": 39.2, "mean_absolute_difference_in_changes_between_members_as_percent_of_their_mean_size": 2.7}}}, {"quantity": "the upward polarisation in the film's middle, as a share of the bulk's at the same strain, after relaxing from the upward state", "methods_and_checks": ["Each is a shorted, periodic stack at 0 K, relaxed in r²SCAN+rVV10 in VASP from one domain, with interfaces that the learned potential PET-MAD proposed. The other methods are single points on that structure. The electrodes are strained onto the film, by amounts and in cells that can differ between members. An alloy is one ordered arrangement. A stack with an electrode of pure Fe, Co or Ni has collinear spin, and any other has no spin, even if it's magnetic. The barriers' changes on switching also miss our mark. Eight are a mean of 0.7 eV (130%) from measured ones, which is worse than guessing no change. SrRuO₃'s screening length on BaTiO₃ is 2.1 and 3.4 times two measured ones. An electrode twice as thick moved two stacks' changes by 0.05 eV (14 and 10%). Faces of nearly the same energy can have very different barriers, and the search can miss a lower one. Between HfO₂, Hf₀.₅Zr₀.₅O₂ and ZrO₂ on one electrode, beyond the usual shift between those films, 30% of the barriers differed by over 0.25 eV (14% of their mean), and the worst by 2.5 eV, which can reverse the change on switching. So such a difference may come from the face that was found, and not from the film or electrode."], "members": [{"member": "6 cation planes", "note": "It has doubts on a band edge that may pin a lower method and its thinness.", "r²SCAN+rVV10": 1.06}, {"member": "8 cation planes", "r²SCAN+rVV10": 1.06}, {"member": "10 cation planes", "r²SCAN+rVV10": 1.05}, {"member": "12 cation planes", "r²SCAN+rVV10": 1.04}, {"member": "16 cation planes", "r²SCAN+rVV10": 1.03}]}, {"quantity": "the top electrode's electron barrier with the polarisation pointing away from it, less that with it pointing towards it, in eV", "methods_and_checks": ["Each is a shorted, periodic stack at 0 K, relaxed in r²SCAN+rVV10 in VASP from one domain, with interfaces that the learned potential PET-MAD proposed. The other methods are single points on that structure. The electrodes are strained onto the film, by amounts and in cells that can differ between members. An alloy is one ordered arrangement. A stack with an electrode of pure Fe, Co or Ni has collinear spin, and any other has no spin, even if it's magnetic. A barrier is the distance from the Fermi level to the film's band edge, extrapolated to its outermost cations along the straight line of the electrostatic potential at its middle's atoms, whose slope is the field. In a polar (001) fluorite that line is fitted with a tail from each face, which falls to 31% a plane, so its field is the one that the middle would have without the faces' distortions. A cubic electrode on a perovskite starts from one registry in both polarities, and otherwise each polarity has its own lowest interfaces. A change in their bonding can outweigh the imperfect screening, and reverse the sign. The barriers' changes on switching also miss our mark. Eight are a mean of 0.7 eV (130%) from measured ones, which is worse than guessing no change. SrRuO₃'s screening length on BaTiO₃ is 2.1 and 3.4 times two measured ones. An electrode twice as thick moved two stacks' changes by 0.05 eV (14 and 10%). Faces of nearly the same energy can have very different barriers, and the search can miss a lower one. Between HfO₂, Hf₀.₅Zr₀.₅O₂ and ZrO₂ on one electrode, beyond the usual shift between those films, 30% of the barriers differed by over 0.25 eV (14% of their mean), and the worst by 2.5 eV, which can reverse the change on switching. So such a difference may come from the face that was found, and not from the film or electrode."]}, {"quantity": "the top electrode's effective screening length, in Å", "methods_and_checks": ["Each is a shorted, periodic stack at 0 K, relaxed in r²SCAN+rVV10 in VASP from one domain, with interfaces that the learned potential PET-MAD proposed. The other methods are single points on that structure. The electrodes are strained onto the film, by amounts and in cells that can differ between members. An alloy is one ordered arrangement. A stack with an electrode of pure Fe, Co or Ni has collinear spin, and any other has no spin, even if it's magnetic. A barrier is the distance from the Fermi level to the film's band edge, extrapolated to its outermost cations along the straight line of the electrostatic potential at its middle's atoms, whose slope is the field. In a polar (001) fluorite that line is fitted with a tail from each face, which falls to 31% a plane, so its field is the one that the middle would have without the faces' distortions. The effective screening length is ε₀ times the barrier's change on switching, over the displacement field's. A cubic electrode on a perovskite starts from one registry in both polarities, and otherwise each polarity has its own lowest interfaces. A change in their bonding can outweigh the imperfect screening, and reverse the sign. The barriers' changes on switching also miss our mark. Eight are a mean of 0.7 eV (130%) from measured ones, which is worse than guessing no change. SrRuO₃'s screening length on BaTiO₃ is 2.1 and 3.4 times two measured ones. An electrode twice as thick moved two stacks' changes by 0.05 eV (14 and 10%). Faces of nearly the same energy can have very different barriers, and the search can miss a lower one. Between HfO₂, Hf₀.₅Zr₀.₅O₂ and ZrO₂ on one electrode, beyond the usual shift between those films, 30% of the barriers differed by over 0.25 eV (14% of their mean), and the worst by 2.5 eV, which can reverse the change on switching. So such a difference may come from the face that was found, and not from the film or electrode."]}, {"quantity": "the field along the polarisation, in MV/cm", "methods_and_checks": ["Each is a shorted, periodic stack at 0 K, relaxed in r²SCAN+rVV10 in VASP from one domain, with interfaces that the learned potential PET-MAD proposed. The other methods are single points on that structure. The electrodes are strained onto the film, by amounts and in cells that can differ between members. An alloy is one ordered arrangement. A stack with an electrode of pure Fe, Co or Ni has collinear spin, and any other has no spin, even if it's magnetic. A barrier is the distance from the Fermi level to the film's band edge, extrapolated to its outermost cations along the straight line of the electrostatic potential at its middle's atoms, whose slope is the field. In a polar (001) fluorite that line is fitted with a tail from each face, which falls to 31% a plane, so its field is the one that the middle would have without the faces' distortions. A cubic electrode on a perovskite starts from one registry in both polarities, and otherwise each polarity has its own lowest interfaces. A change in their bonding can outweigh the imperfect screening, and reverse the sign. The barriers' changes on switching also miss our mark. Eight are a mean of 0.7 eV (130%) from measured ones, which is worse than guessing no change. SrRuO₃'s screening length on BaTiO₃ is 2.1 and 3.4 times two measured ones. An electrode twice as thick moved two stacks' changes by 0.05 eV (14 and 10%). Faces of nearly the same energy can have very different barriers, and the search can miss a lower one. Between HfO₂, Hf₀.₅Zr₀.₅O₂ and ZrO₂ on one electrode, beyond the usual shift between those films, 30% of the barriers differed by over 0.25 eV (14% of their mean), and the worst by 2.5 eV, which can reverse the change on switching. So such a difference may come from the face that was found, and not from the film or electrode."]}]}